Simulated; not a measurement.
{"formula": "La4ZnAl3", "space_group": "R-3m", "property": "relaxed structure and formation energy", "method": {"name": "r²SCAN", "program": "dft", "known_error": "On alloys and other crystals with few anions or none in our tests, it missed measured formation enthalpies by 0.05 eV per atom and volumes by 1.5% on average. Its competing phases and elements may have used any of our builds. Put on one zero, their energies agreed within 0.13 meV per atom in nine of ten, but about one magnetic run in fifty ended in another state."}, "notes": ["A learned potential took the relaxation's first steps, and DFT finished it. No distortion of lower symmetry was looked for, except any that an order of spins or orbitals brings, so the crystal may be unstable against one.", "The hull is built from a list of measured and predicted phases of these elements, in the same method. Most of those were relaxed by a learned potential and then loosely by DFT, which in a few left the potential's cell as it was.", "The states at the Fermi level are averaged over about 0.1 eV.", "A label such as La1 counts that element's sites, in the structure's order.", "The formation energy is relative to double hcp La, hcp Zn and fcc Al.", "Our list of phases has no other structure of this formula, so none was compared."], "values": {"formation_energy_eV_per_atom": -0.367, "energy_above_hull_meV_per_atom": 65, "cohesive_energy_eV_per_atom": 3.86, "band_gap_eV": 0.0, "states_at_fermi_level_per_eV_per_atom": 0.65, "unenhanced_sommerfeld_coefficient_mJ_per_K2_per_mol_of_atoms": 1.54, "density_g_per_cm3": 5.29, "volume_Å3_per_atom": 27.53, "magnetic_order": "none", "dimensions_of_bonding": 3, "is_polar": false, "nearest_neighbours_Å": {"La–Zn": 3.25, "La–Al": 3.26}, "neighbours": {"La1": "1 Zn at 3.25 Å, 7 Al (3 at 3.27, 3 at 3.31 and 1 at 3.33 Å) and 6 La (3 at 3.80 and 3 at 3.86 Å)", "La2": "5 Al (1 at 3.26, 3 at 3.31 and 1 at 3.35 Å), 3 Zn at 3.28 Å and 6 La (3 at 3.75 and 3 at 3.80 Å)", "Zn": "8 La (2 at 3.25 and 6 at 3.28 Å) [cube]", "Al1": "8 La (6 at 3.31 and 2 at 3.35 Å)", "Al2": "8 La at 3.26 to 3.33 Å"}, "shortest_distances_of_other_pairs_Å": {"Al–Al": 3.8, "Zn–Al": 3.81}, "lowest_mixture_of_other_formulas": [{"formula": "LaAl", "space_group": "Cmcm", "share_of_atoms": 0.75, "formation_energy_eV_per_atom": -0.466, "structure_is_from": "the Materials Project"}, {"formula": "LaZn", "space_group": "Pm-3m", "share_of_atoms": 0.25, "formation_energy_eV_per_atom": -0.329, "structure_is_from": "the Materials Project"}], "energy_above_that_mixture_meV_per_atom": 65}, "structure": {"cell": {"a": 5.377, "c": 26.382}, "sites": [["La", "6c", 0, 0, 0.1232], ["La", "6c", 0, 0, 0.3731], ["Zn", "3a", 0, 0, 0], ["Al", "3b", 0, 0, 0.5], ["Al", "6c", 0, 0, 0.2495]], "relaxed_in": "r²SCAN", "before_relaxation": {"source": "a calculated one from the Alexandria database", "space_group": "R-3m", "cell": {"a": 5.365, "c": 26.345}, "sites": [["La", "6c", 0, 0, 0.1237], ["La", "6c", 0, 0, 0.3736], ["Zn", "3a", 0, 0, 0], ["Al", "3b", 0, 0, 0.5], ["Al", "6c", 0, 0, 0.2496]]}}, "notes_on_the_results": {"notes": ["No lower state came from starting with parallel or opposed spins."]}, "run_times": {"relaxation_and_ground_state": ["The learned potential PET-MAD, first guess at the structure, which DFT may not use (8 atoms): 16 s on 4 vCPUs (AMD EPYC).", "r²SCAN single point, 9 runs (8 atoms): from 13 s to 31 s (both of those: 196 k-points, spin-polarised, light settings) on 4 vCPUs, summing to 3.3 min.", "r²SCAN single point, 2 runs (16 atoms, 98 k-points, spin-polarised, light settings): 6 to 9 s each on 16 vCPUs (AMD EPYC).", "r²SCAN relaxation (8 atoms, 196 k-points, 4 steps): 5 s on 16 vCPUs (AMD EPYC).", "r²SCAN single point with band energies (8 atoms, 242 k-points, bands at 98 k-points): 7 s on 16 vCPUs (AMD EPYC).", "Together these used 21 vCPU-minutes."]}}